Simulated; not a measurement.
{"formula": "NiPt2", "space_group": "Immm", "property": "orbital make-up of the electronic states", "method": {"name": "r²SCAN, with Löwdin's projections of the states", "program": "our DFT code", "known_error": "In our tests on 61 crystals, our DFT code and VASP agreed within 0.05 eV on a centre and 1 point on a share nine times in ten, but another choice of orbitals often changes a share by 10 to 60% of itself, and typically moves a centre by 0.1 eV, or by 0.3 for an early metal's d and 0.7 for a metal's p."}, "notes": ["Our DFT code projects the states on free atoms' orbitals, made orthogonal by Löwdin's method, and our own script averages over energy, so counts and shares are approximate.", "A shell's centre is the mean energy of the middle 80% of its filled states, over all its element's atoms, and its marks are the means around their 10% and 90% points. Its count includes its share of the bonds, so a formally empty shell has one too.", "Energies are from the Fermi level, and states are counted down to −12 eV. A shell may have gaps between its marks, so its centre is a mean and needn't be a level. Weight in a distant band can pull a mark far out, and the centre too.", "Densities of states are of both spins, and are converged to about 5%, except beside narrow peaks and in dips. Those at the Fermi level are averaged over about 0.1 eV, so beside a steep edge they take in its tail.", "The rest of the states lies in shells that aren't named, such as most elements' outer s, or in no orbital, as between the atoms. Most metals' empty p shells aren't projected on, so their neighbours' counts and shares take in part of that weight.", "These states are calculated without spin–orbit coupling, which would split Pt 5d.", "The remaining notes are on the crystal's structure and ground state.", "r²SCAN can give a metal moments that are too large, or that the real one lacks, and can choose the wrong order."], "caution": "The crystal's structure or ground state is in some doubt; see the notes after the results.", "values": {"filled_shells": {"Ni 3d": {"electrons_per_atom": 8.7, "centre_eV": -2.11, "lower_mark_eV": -4.3, "upper_mark_eV": -0.6}, "Pt 5d": {"electrons_per_atom": 9.0, "centre_eV": -3.6, "lower_mark_eV": -6.1, "upper_mark_eV": -0.8}}, "states_at_the_fermi_level_per_eV_per_atom": 1.03, "mean_states_per_eV_per_atom_in_ranges_from_the_fermi_level": {"−1.5 to 0 eV": 1.46, "−0.3 to 0 eV": 1.06, "0 to 0.3 eV": 1.08, "0 to 1.5 eV": 0.62}, "shares_at_the_fermi_level_percent": {"Pt 5d": 52, "Ni 3d": 40, "the rest": 7}, "states_at_the_fermi_level_per_eV_per_atom_of_its_element": {"Ni 3d": 1.25, "Pt 5d": 0.81}}, "structure": {"cell": {"a": 2.729, "b": 3.715, "c": 8.269}, "sites": [["Ni", "2a", 0, 0, 0], ["Pt", "4i", 0, 0, 0.3398]], "relaxed_in": "r²SCAN", "starting_structure": "a calculated one from the Alexandria database"}, "ground_state": {"method": "r²SCAN", "program": "our DFT code", "energy_above_hull_meV_per_atom": 55, "magnetic_order": "ferromagnetic"}, "notes_on_the_results": {"notes": ["Within 1.5 eV of the Fermi level the density of states, per eV and atom and averaged over about 0.1 eV, is highest (1.72) at the lower end of that range. Within 1.5 eV of the Fermi level it is lowest (0.28) at the upper end of that range.", "The remaining notes are on the crystal's structure and ground state.", "The crystal lies 55 meV per atom above another structure of this formula, one from Alexandria in space group I4/mmm."]}, "run_times": {"this_property": ["Our DFT code, r²SCAN single point with density of states (3 atoms, 14×14×14 k-mesh, 25×25×25 k-mesh for the density of states, spin-polarised): 42 s on 16 vCPUs (AMD EPYC)."]}}